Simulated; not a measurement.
{"formula": "RbNaSrCl4", "space_group": "P2_1/m", "property": "orbital make-up of the electronic states", "method": {"name": "r²SCAN+rVV10, with Löwdin's projections of the states", "program": "our DFT code", "known_error": "In our tests on 61 crystals, our DFT code and VASP agreed within 0.05 eV on a centre and 1 point on a share nine times in ten, but another choice of orbitals often changes a share by 10 to 60% of itself, and typically moves a centre by 0.1 eV, or by 0.3 for an early metal's d and 0.7 for a metal's p."}, "notes": ["Our DFT code projects the states on free atoms' orbitals, made orthogonal by Löwdin's method, and our own script averages over energy, so counts and shares are approximate.", "A shell's centre is the mean energy of the middle 80% of its filled states, over all its element's atoms, and its marks are the means around their 10% and 90% points. Its count includes its share of the bonds, so a formally empty shell has one too.", "Energies are from the valence-band top, and states are counted down to −17 eV. A shell may have gaps between its marks, so its centre is a mean and needn't be a level. Weight in a distant band can pull a mark far out, and the centre too.", "The shares of the highest filled and the lowest empty state are means over any states that are degenerate with them. Those within 0.3 eV can differ, since a flatter band nearby can outweigh that state.", "The empty d shell of Sr is projected on for the shares, and not for the counts.", "The d shell of Sr is wide enough to take in part of the neighbours' states, so its weight in the filled states can be too high.", "These states are calculated without spin–orbit coupling, which would split Rb 4p.", "The remaining notes are on the crystal's structure and ground state.", "The gap of a halide in r²SCAN+rVV10 is typically 25 to 35% too narrow, by our tests."], "caution": "Some of these results are doubtful; see the notes after them.", "values": {"filled_shells": {"Rb 4p": {"electrons_per_atom": 6.0, "centre_eV": -8.62, "lower_mark_eV": -8.7, "upper_mark_eV": -8.5}, "Cl 3p": {"electrons_per_atom": 5.8, "centre_eV": -0.96, "lower_mark_eV": -1.8, "upper_mark_eV": -0.3}}, "shares_within_0.3_eV_of_the_valence_band_top_percent": {"Cl 3p": 98, "Sr 4d": 1, "the rest": 1}, "shares_within_0.3_eV_of_the_conduction_band_bottom_percent": {"Sr 4d": 3, "Cl 3p": 2, "the rest": 95}, "shares_of_the_highest_filled_state_percent": {"Cl 3p": 98, "Sr 4d": 1}, "shares_of_the_lowest_empty_state_percent": {"Sr 4d": 2, "Cl 3p": 1, "the rest": 97}}, "structure": {"cell": {"a": 7.333, "b": 6.976, "c": 8.512, "beta": 101.67}, "sites": [["Rb", "2e", 0.1462, 0.25, 0.0742], ["Na", "2e", 0.38, 0.25, 0.7095], ["Sr", "2e", 0.8169, 0.25, 0.5428], ["Cl", "2e", 0.4211, 0.25, 0.412], ["Cl", "2e", 0.7238, 0.25, 0.8588], ["Cl", "4f", 0.1112, -0.0015, 0.7142]], "relaxed_in": "r²SCAN+rVV10", "starting_structure": "a calculated one from the Alexandria database"}, "ground_state": {"method": "r²SCAN+rVV10", "program": "our DFT code", "energy_above_hull_meV_per_atom": 100, "magnetic_order": "none"}, "notes_on_the_results": {"notes": ["The highest energy at which Rb 4p holds most of the states is −8.53 eV, and the next band begins 6.25 eV above that.", "The rest of the states lies in shells that aren't named, such as most elements' outer s, or in no orbital, as between the atoms. At the conduction-band bottom it is so large that the named shells are a poor description. Most metals' empty p shells aren't projected on, so their neighbours' counts and shares take in part of that weight."]}, "run_times": {"this_property": ["Our DFT code, r²SCAN+rVV10 single point with density of states, 2 runs (14 atoms, 48 k-points, 448-point k-mesh for the density of states): 40 to 47 s each on 16 vCPUs (Intel Xeon).", "Of these, the runs added for the analysis of the shells (methods run: r²SCAN+rVV10) used 11 vCPU-minutes.", "Of these, the runs added for the analysis of the band edges (methods run: r²SCAN+rVV10) used 13 vCPU-minutes.", "A calculation may also rest on runs that weren't added for it."]}}